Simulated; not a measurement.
{"formula": "KYGa2I6", "space_group": "R3", "property": "orbital make-up of the electronic states", "method": {"name": "r²SCAN+rVV10, with Löwdin's projections of the states", "program": "our DFT code", "known_error": "In our tests on 61 crystals, our DFT code and VASP agreed within 0.05 eV on a centre and 1 point on a share nine times in ten, but another choice of orbitals often changes a share by 10 to 60% of itself, and typically moves a centre by 0.1 eV, or by 0.3 for an early metal's d and 0.7 for a metal's p."}, "notes": ["Our DFT code projects the states on free atoms' orbitals, made orthogonal by Löwdin's method, and our own script averages over energy, so counts and shares are approximate.", "A shell's centre is the mean energy of the middle 80% of its filled states, over all its element's atoms, and its marks are the means around their 10% and 90% points. Its count includes its share of the bonds, so a formally empty shell has one too.", "Energies are from the valence-band top, and states are counted down to −17 eV. A shell may have gaps between its marks, so its centre is a mean and needn't be a level. Weight in a distant band can pull a mark far out, and the centre too.", "The shares of the highest filled and the lowest empty state are means over any states that are degenerate with them. Those within 0.3 eV can differ, since a flatter band nearby can outweigh that state.", "The rest of the states lies in shells that aren't named, such as most elements' outer s, or in no orbital, as between the atoms. Most metals' empty p shells aren't projected on, so their neighbours' counts and shares take in part of that weight.", "The d shell of Y is wide enough to take in part of the neighbours' states, so its weight in the filled states can be too high.", "These states are calculated without spin–orbit coupling, which would split I 5p.", "The remaining notes are on the crystal's structure and ground state.", "The gap of a halide in r²SCAN+rVV10 is typically 25 to 35% too narrow, by our tests."], "values": {"filled_shells": {"K 3p": {"electrons_per_atom": 6.0, "centre_eV": -14.05, "lower_mark_eV": -14.1, "upper_mark_eV": -14.0}, "Y 4d": {"electrons_per_atom": 1.8, "centre_eV": null, "lower_mark_eV": null, "upper_mark_eV": -1.6}, "Ga 4s": {"electrons_per_atom": 1.9, "centre_eV": -3.83, "lower_mark_eV": -5.7, "upper_mark_eV": -0.6}, "Ga 4p": {"electrons_per_atom": 1.1, "centre_eV": null, "lower_mark_eV": null, "upper_mark_eV": -1.9}, "I 5p": {"electrons_per_atom": 5.3, "centre_eV": -2.51, "lower_mark_eV": -3.9, "upper_mark_eV": -1.4}}, "shares_within_0.3_eV_of_the_valence_band_top_percent": {"I 5p": 51, "Ga 4s": 39, "Y 4d": 6, "Ga 4p": 2, "the rest": 2}, "shares_within_0.3_eV_of_the_conduction_band_bottom_percent": {"Y 4d": 70, "Ga 4p": 15, "I 5p": 7, "the rest": 7}, "shares_of_the_highest_filled_state_percent": {"I 5p": 52, "Ga 4s": 40, "Y 4d": 7, "the rest": 1}, "shares_of_the_lowest_empty_state_percent": {"Y 4d": 70, "Ga 4p": 20, "I 5p": 4, "the rest": 7}}, "structure": {"cell": {"a": 8.061, "c": 22.074}, "sites": [["K", "3a", 0, 0, 0], ["Y", "3a", 0, 0, 0.492], ["Ga", "3a", 0, 0, 0.3072], ["Ga", "3a", 0, 0, 0.8171], ["I", "9b", 0.005, 0.3152, 0.5667], ["I", "9b", 0.0312, 0.7175, 0.407]], "relaxed_in": "r²SCAN+rVV10", "starting_structure": "a calculated one from the Alexandria database"}, "ground_state": {"method": "r²SCAN+rVV10", "program": "our DFT code", "energy_above_hull_meV_per_atom": 100, "magnetic_order": "none"}, "notes_on_the_results": {"notes": ["Part of Y 4d lies far down, among the s bands, which pull its lower mark down to −10.9 eV, and can pull its centre too, which comes out at −3.49 eV, so neither is given as a value.", "Part of Ga 4p lies far down, among the s bands, which pull its lower mark down to −12.7 eV, and can pull its centre too, which comes out at −4.30 eV, so neither is given as a value.", "The highest energy at which K 3p holds most of the states is −14.03 eV, and the next band begins 0.90 eV above that."]}, "run_times": {"this_property": ["Our DFT code, r²SCAN+rVV10 single point with density of states (10 atoms, 4×4×4 k-mesh, 9×9×9 k-mesh for the density of states): 80 s on 16 vCPUs (Intel Xeon)."]}}